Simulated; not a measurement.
{"formula": "Pd2AlSn4", "space_group": "R-3m", "property": "Bader charges", "method": {"name": "r²SCAN, with Bader's analysis of the density", "program": "our DFT code", "known_error": "In our tests on over 100 crystals, our DFT code's and VASP's mean charges of an element differed by 0.01 e in the median, and by about 0.3 e at most, in perchlorates, where our DFT code's match a calculation with all the electrons."}, "notes": ["Sites are numbered by element in the order of the structure's list, and are given only where an element's atoms differ by 0.05 e or more.", "A Bader charge is not an oxidation state: in a salt it's usually smaller, and in an alloy it also counts how the atoms share the space.", "Our own script averages the atoms' charges, and gives any maximum of the density on a bond between two like atoms of a non-metal or metalloid to those atoms.", "Electrons between the atoms, as in an electride, count as an atom's unless the density has a maximum there.", "The values leave out spin–orbit coupling.", "The remaining notes are on the crystal's structure and ground state.", "r²SCAN puts grey tin, the reference for Sn, about 0.1 eV per atom too far below white tin, the metal (against the real difference in Mehl et al., arXiv:2010.07168). So a metal's formation energy can be about 0.1 eV too high for each Sn atom, as our fit to measured intermetallics also finds, with a wide scatter. That changes its energy above the hull only where elemental Sn is a competing phase."], "structure": {"cell": {"a": 4.483, "c": 26.512}, "sites": [["Pd", "6c", 0, 0, 0.0954], ["Al", "3a", 0, 0, 0], ["Sn", "6c", 0, 0, 0.202], ["Sn", "6c", 0, 0, 0.3855]], "relaxed_in": "r²SCAN", "starting_structure": "a calculated one from the Alexandria database"}, "values": {"mean_charges_e": {"Pd": -1.07, "Al": 1.25, "Sn": 0.22}, "charges_of_unlike_sites_e": {"Sn1": 0.43, "Sn2": 0.02}, "mean_basin_volumes_Å3": {"Pd": 21.9, "Al": 11.8, "Sn": 24.6}}, "ground_state": {"method": "r²SCAN", "program": "our DFT code", "energy_above_hull_meV_per_atom": 100, "magnetic_order": "none"}, "run_times": {"this_property": ["Our DFT code, r²SCAN single point with Bader charges (7 atoms, 722 k-points): 17 s on 4 vCPUs (AMD EPYC)."]}}